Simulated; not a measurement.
{"formula": "MnO", "space_group": "Fm-3m", "property": "the electronic and static permittivities, Born charges and optical vibrations at Γ", "method": {"name": "the dielectric response, starting from the crystal as relaxed in r²SCAN+U (U = 1.7 eV on Mn)", "program": "our DFT code", "run_in": "PBEsol+U", "as_run": ["Perturbation theory here doesn't take r²SCAN+U with spin, so the crystal was relaxed again in PBEsol+U, with a U of 3.9 eV on Mn. Its cell is then 0.3% larger, and its gap on the k-mesh is 1.64 eV."], "by_quantity": ["birefringence: PBEsol+U, of the electrons alone, at long wavelengths, on the crystal relaxed again in that, with a U of 3.9 eV on Mn; in size", "electronic permittivity, static permittivity: PBEsol+U, on the crystal relaxed again in that, with a U of 3.9 eV on Mn", "refractive index: PBEsol+U, of the electrons alone, at long wavelengths, on the crystal relaxed again in that, with a U of 3.9 eV on Mn"], "in_general": "Perturbation theory gives the electronic permittivity and Born charges, without dispersion corrections. Where it can't take the ground state's functional, the crystal is relaxed in another. Harmonic vibrations give the ions' part. Against measurements, r²SCAN's electronic permittivity was typically 5% off (HSE06's 2%), at worst 31% high or 66% low, and the top frequency 3%. Across 120 crystals, r²SCAN's static permittivity was typically 4% off below 20, and 21% above. Our DFT code gives the electrons' response and force constants. A repeat uses VASP. Our own scripts take slopes where VASP gives only forces or Berry phases, impose symmetry and sum rules, find the modes, and apply Gonze and Lee's formulas.", "caveats": ["In our tests on other crystals, without a U, PBEsol's electronic permittivity was typically 10% above measurement, and more at narrow gaps."]}, "notes": ["Our DFT code calculated the response to a field and the vibrations at Γ by perturbation theory in PBEsol+U, for the relaxed crystal, in its magnetic order and averaged over that order's domains."], "structure": {"cell": {"a": 4.442}, "sites": [["Mn", "4a", 0, 0, 0], ["O", "4b", 0.5, 0.5, 0.5]], "relaxed_in": "r²SCAN+U (U = 1.7 eV on Mn)", "starting_structure": "a measured one from the Crystallography Open Database"}, "values": {"electronic_permittivity": 5.21, "static_permittivity": 22.0, "refractive_index": 2.284, "birefringence": 0, "lowest_optical_vibration_at_Γ_in_cm⁻¹": 250, "highest_vibration_at_Γ_without_the_longitudinal_shift_in_cm⁻¹": 250, "highest_vibration_at_Γ_with_the_longitudinal_shift_in_cm⁻¹": 513}, "notes_on_the_results": {"notes": ["Perturbation theory here doesn't take r²SCAN+U with spin, so the crystal was relaxed again in PBEsol+U, with a U of 3.9 eV on Mn. Its cell is then 0.3% larger, and its gap on the k-mesh is 1.64 eV. In our tests on other crystals, without a U, PBEsol's electronic permittivity was typically 10% above measurement, and more at narrow gaps.", "Electronic permittivity ε∞, with the ions held: 5.21. Well below the gap and above the vibrations, the mean gives a refractive index of 2.284.", "Born charges in e, as means over directions: Mn +2.41, O −2.41.", "Static permittivity, with the ions free and the cell held: 22.0. The ions' part comes from the vibration at 250 cm⁻¹, whose kinetic energy is 77% O and 23% Mn.", "Optical vibrations at Γ, without the longitudinal shift, in cm⁻¹: 250* (×3). Those marked * are infrared-active. With the field that a long polar wave brings, the highest frequency in any direction is 513 cm⁻¹."]}, "run_times": {"this_calculation": ["Our DFT code, PBEsol+U single point, 2 runs (4 atoms, spin-polarised): 2 s (196 k-points) and 3 s (864 k-points) on 4 vCPUs.", "Our DFT code, PBEsol+U relaxation (4 atoms, 196 k-points, spin-polarised, 4 steps): 4 s on 4 vCPUs (Intel Xeon).", "Our DFT code, PBEsol+U single point with band energies, 2 runs (4 atoms, 864 k-points, spin-polarised): 3 s (bands at 18 k-points) and 4 s (bands at 150 k-points) on 4 vCPUs (Intel Xeon).", "Our DFT code, PBEsol+U DFPT Γ-point phonons, permittivity and Born charges with their ground state (4 atoms, 432 k-points, 576-point k-mesh for the field's response in a reduced basis, spin-polarised): 2.0 min on 4 vCPUs (AMD EPYC).", "Together these used 9.2 vCPU-minutes."]}}